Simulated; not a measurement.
{"series": "A free film of a compound in the phase monoclinic (P2₁/c) with (001) faces, 4 layers of cations thick, at its crystal's own lattice, with 2 × (O replaced by 2 F) on each face of the cell", "what_changes": "the compound", "about": "These values are gathered from the members' own records, and the series may have further members that aren't given here. A pair of members is compared in the methods that have both. The methods disagree on it if two put it in opposite orders, each by more than any stated margin, and it's otherwise too close to tell if one is within that margin. Signs are counted likewise. A percentage is null where the mean size is within the margin. Agreement between methods doesn't show that they're right.", "quantities": [{"quantity": "the mean surface energy of its two faces, against free HF and H2O at 0 K, in J/m²", "methods_and_checks": ["Single points, in VASP unless another code is named, on r²SCAN+rVV10 structures that the learned potential PET-MAD searched, at 0 K with static nuclei. One-shot HSE06 is HSE06's energy and levels on r²SCAN+rVV10's orbitals, without self-consistency. It hasn't been checked against measurements. A search with twice the effort, from another seed, found a lower form, by over 0.02 J/m², in 3 of 34 films with an ending or moved ions that keep their phase. The largest gain was 0.09 J/m², or 8% of their mean surface energy. The records give the forms so found, but a film with no such start may have missed as much."], "members": [{"member": "HfO2", "r²SCAN+rVV10": -0.942, "r²SCAN": -1.093, "PBEsol": -0.896, "LDA": -1.015, "one-shot HSE06": -0.963, "HSE06": -0.967}, {"member": "ZrO2", "r²SCAN+rVV10": -0.977, "r²SCAN": -1.1, "PBEsol": -0.913, "LDA": -1.04, "one-shot HSE06": -0.969, "HSE06": -0.975}, {"member": "Hf0.5Zr0.5O2", "r²SCAN+rVV10": -0.958, "r²SCAN": -1.101, "PBEsol": -0.911, "LDA": -1.031, "one-shot HSE06": -0.98, "HSE06": -0.985}], "agreement": {"margin": 0.02, "all methods": {"on_each_member's_sign": {"agree": 3, "disagree": 0}, "on_each_pair's_order": {"agree": 0, "disagree": 0, "too_close_to_tell": 3}}, "r²SCAN against r²SCAN+rVV10": {"on_each_member's_sign": {"agree": 3, "disagree": 0}, "on_each_pair's_order": {"agree": 0, "disagree": 0, "too_close_to_tell": 3}, "mean_difference": -0.139, "mean_absolute_difference_as_percent_of_the_mean_size": 14.5, "mean_absolute_difference_in_changes_between_members_as_percent_of_their_mean_size": 80.0}, "PBEsol against r²SCAN+rVV10": {"on_each_member's_sign": {"agree": 3, "disagree": 0}, "on_each_pair's_order": {"agree": 0, "disagree": 0, "too_close_to_tell": 3}, "mean_difference": 0.0523, "mean_absolute_difference_as_percent_of_the_mean_size": 5.5, "mean_absolute_difference_in_changes_between_members_as_percent_of_their_mean_size": 51.4}, "LDA against r²SCAN+rVV10": {"on_each_member's_sign": {"agree": 3, "disagree": 0}, "on_each_pair's_order": {"agree": 1, "disagree": 0, "too_close_to_tell": 2}, "mean_difference": -0.0697, "mean_absolute_difference_as_percent_of_the_mean_size": 7.3, "mean_absolute_difference_in_changes_between_members_as_percent_of_their_mean_size": 28.6}, "one-shot HSE06 against r²SCAN+rVV10": {"on_each_member's_sign": {"agree": 3, "disagree": 0}, "on_each_pair's_order": {"agree": 0, "disagree": 0, "too_close_to_tell": 3}, "mean_difference": -0.0117, "mean_absolute_difference_as_percent_of_the_mean_size": 1.8, "mean_absolute_difference_in_changes_between_members_as_percent_of_their_mean_size": 85.7}, "HSE06 against r²SCAN+rVV10": {"on_each_member's_sign": {"agree": 3, "disagree": 0}, "on_each_pair's_order": {"agree": 0, "disagree": 0, "too_close_to_tell": 3}, "mean_difference": -0.0167, "mean_absolute_difference_as_percent_of_the_mean_size": 1.9, "mean_absolute_difference_in_changes_between_members_as_percent_of_their_mean_size": 82.9}}}, {"quantity": "the film's energy over the compound's usual crystal, against free HF and H2O at 0 K, in meV per cation", "methods_and_checks": ["Single points, in VASP unless another code is named, on r²SCAN+rVV10 structures that the learned potential PET-MAD searched, at 0 K with static nuclei. One-shot HSE06 is HSE06's energy and levels on r²SCAN+rVV10's orbitals, without self-consistency. It hasn't been checked against measurements. A search with twice the effort, from another seed, found a lower form, by over 0.02 J/m², in 3 of 34 films with an ending or moved ions that keep their phase. The largest gain was 0.09 J/m², or 8% of their mean surface energy. The records give the forms so found, but a film with no such start may have missed as much."], "members": [{"member": "HfO2", "r²SCAN+rVV10": -387.5, "r²SCAN": -449.6, "PBEsol": -368.8, "LDA": -417.7, "one-shot HSE06": -396.0, "HSE06": -397.6}, {"member": "ZrO2", "r²SCAN+rVV10": -409.2, "r²SCAN": -460.7, "PBEsol": -382.6, "LDA": -435.7, "one-shot HSE06": -406.0, "HSE06": -408.3}, {"member": "Hf0.5Zr0.5O2", "r²SCAN+rVV10": -397.2, "r²SCAN": -456.9, "PBEsol": -378.2, "LDA": -427.6, "one-shot HSE06": -406.5, "HSE06": -408.7}], "agreement": {"margin": 3.0, "all methods": {"on_each_member's_sign": {"agree": 3, "disagree": 0}, "on_each_pair's_order": {"agree": 2, "disagree": 0, "too_close_to_tell": 1}}, "r²SCAN against r²SCAN+rVV10": {"on_each_member's_sign": {"agree": 3, "disagree": 0}, "on_each_pair's_order": {"agree": 3, "disagree": 0}, "mean_difference": -57.8, "mean_absolute_difference_as_percent_of_the_mean_size": 14.5, "mean_absolute_difference_in_changes_between_members_as_percent_of_their_mean_size": 48.8}, "PBEsol against r²SCAN+rVV10": {"on_each_member's_sign": {"agree": 3, "disagree": 0}, "on_each_pair's_order": {"agree": 3, "disagree": 0}, "mean_difference": 21.4, "mean_absolute_difference_as_percent_of_the_mean_size": 5.4, "mean_absolute_difference_in_changes_between_members_as_percent_of_their_mean_size": 36.4}, "LDA against r²SCAN+rVV10": {"on_each_member's_sign": {"agree": 3, "disagree": 0}, "on_each_pair's_order": {"agree": 3, "disagree": 0}, "mean_difference": -29.0, "mean_absolute_difference_as_percent_of_the_mean_size": 7.3, "mean_absolute_difference_in_changes_between_members_as_percent_of_their_mean_size": 18.0}, "one-shot HSE06 against r²SCAN+rVV10": {"on_each_member's_sign": {"agree": 3, "disagree": 0}, "on_each_pair's_order": {"agree": 2, "disagree": 0, "too_close_to_tell": 1}, "mean_difference": -4.87, "mean_absolute_difference_as_percent_of_the_mean_size": 1.8, "mean_absolute_difference_in_changes_between_members_as_percent_of_their_mean_size": 57.6}, "HSE06 against r²SCAN+rVV10": {"on_each_member's_sign": {"agree": 3, "disagree": 0}, "on_each_pair's_order": {"agree": 2, "disagree": 0, "too_close_to_tell": 1}, "mean_difference": -6.9, "mean_absolute_difference_as_percent_of_the_mean_size": 1.9, "mean_absolute_difference_in_changes_between_members_as_percent_of_their_mean_size": 57.1}}}, {"quantity": "the film's gap, in eV", "methods_and_checks": ["Single points, in VASP unless another code is named, on r²SCAN+rVV10 structures that the learned potential PET-MAD searched, at 0 K with static nuclei. One-shot HSE06 is HSE06's energy and levels on r²SCAN+rVV10's orbitals, without self-consistency. The crystals' ionisation energies in HSE06, one-shot or self-consistent, against 9 from photoemission on oxides and GaN: 7% off on average (our mark is 10%), and 3 are too large in size; the changes between them are 71% off (mark 50%), and 24 of 27 go the right way. This missed our marks. A search with twice the effort, from another seed, found a lower form, by over 0.02 J/m², in 3 of 34 films with an ending or moved ions that keep their phase. The largest gain was 0.09 J/m², or 8% of their mean surface energy. The records give the forms so found, but a film with no such start may have missed as much. One-shot gaps are wider than self-consistent ones by 10% in TiO2, 32% in CeO2, and within 5% of them in our other compounds that had both."], "members": [{"member": "HfO2", "r²SCAN+rVV10": 4.83, "one-shot HSE06": 6.07, "HSE06": 5.98}, {"member": "ZrO2", "r²SCAN+rVV10": 4.47, "one-shot HSE06": 5.7, "HSE06": 5.6}, {"member": "Hf0.5Zr0.5O2", "r²SCAN+rVV10": 4.53, "one-shot HSE06": 5.75, "HSE06": 5.66}], "agreement": {"margin": 0.05, "all methods": {"on_each_member's_sign": {"agree": 3, "disagree": 0}, "on_each_pair's_order": {"agree": 2, "disagree": 0, "too_close_to_tell": 1}}, "one-shot HSE06 against r²SCAN+rVV10": {"on_each_member's_sign": {"agree": 3, "disagree": 0}, "on_each_pair's_order": {"agree": 2, "disagree": 0, "too_close_to_tell": 1}, "mean_difference": 1.23, "mean_absolute_difference_as_percent_of_the_mean_size": 26.7, "mean_absolute_difference_in_changes_between_members_as_percent_of_their_mean_size": 5.6}, "HSE06 against r²SCAN+rVV10": {"on_each_member's_sign": {"agree": 3, "disagree": 0}, "on_each_pair's_order": {"agree": 3, "disagree": 0}, "mean_difference": 1.14, "mean_absolute_difference_as_percent_of_the_mean_size": 24.7, "mean_absolute_difference_in_changes_between_members_as_percent_of_their_mean_size": 5.6}}}, {"quantity": "the crystal's ionisation energy through the film's faces, as their mean, in eV", "methods_and_checks": ["Single points, in VASP unless another code is named, on r²SCAN+rVV10 structures that the learned potential PET-MAD searched, at 0 K with static nuclei. One-shot HSE06 is HSE06's energy and levels on r²SCAN+rVV10's orbitals, without self-consistency. The crystals' ionisation energies in HSE06, one-shot or self-consistent, against 9 from photoemission on oxides and GaN: 7% off on average (our mark is 10%), and 3 are too large in size; the changes between them are 71% off (mark 50%), and 24 of 27 go the right way. This missed our marks. A search with twice the effort, from another seed, found a lower form, by over 0.02 J/m², in 3 of 34 films with an ending or moved ions that keep their phase. The largest gain was 0.09 J/m², or 8% of their mean surface energy. The records give the forms so found, but a film with no such start may have missed as much. One-shot gaps are wider than self-consistent ones by 10% in TiO2, 32% in CeO2, and within 5% of them in our other compounds that had both."], "members": [{"member": "HfO2", "r²SCAN+rVV10": 9.5, "one-shot HSE06": 10.24, "HSE06": 10.36}, {"member": "ZrO2", "r²SCAN+rVV10": 9.35, "one-shot HSE06": 10.08, "HSE06": 10.19}, {"member": "Hf0.5Zr0.5O2", "r²SCAN+rVV10": 9.45, "one-shot HSE06": 10.19, "HSE06": 10.3}], "agreement": {"margin": 0.05, "all methods": {"on_each_member's_sign": {"agree": 3, "disagree": 0}, "on_each_pair's_order": {"agree": 2, "disagree": 0, "too_close_to_tell": 1}}, "one-shot HSE06 against r²SCAN+rVV10": {"on_each_member's_sign": {"agree": 3, "disagree": 0}, "on_each_pair's_order": {"agree": 2, "disagree": 0, "too_close_to_tell": 1}, "mean_difference": 0.737, "mean_absolute_difference_as_percent_of_the_mean_size": 7.8, "mean_absolute_difference_in_changes_between_members_as_percent_of_their_mean_size": 6.7}, "HSE06 against r²SCAN+rVV10": {"on_each_member's_sign": {"agree": 3, "disagree": 0}, "on_each_pair's_order": {"agree": 2, "disagree": 0, "too_close_to_tell": 1}, "mean_difference": 0.85, "mean_absolute_difference_as_percent_of_the_mean_size": 9.0, "mean_absolute_difference_in_changes_between_members_as_percent_of_their_mean_size": 13.3}}}, {"quantity": "the energy of the change from the bare film, against free HF and H2O at 0 K, in eV for each (O replaced by 2 F)", "methods_and_checks": ["Single points, in VASP unless another code is named, on r²SCAN+rVV10 structures that the learned potential PET-MAD searched, at 0 K with static nuclei. One-shot HSE06 is HSE06's energy and levels on r²SCAN+rVV10's orbitals, without self-consistency. It hasn't been checked against measurements. A search with twice the effort, from another seed, found a lower form, by over 0.02 J/m², in 3 of 34 films with an ending or moved ions that keep their phase. The largest gain was 0.09 J/m², or 8% of their mean surface energy. The records give the forms so found, but a film with no such start may have missed as much."], "members": [{"member": "HfO2", "r²SCAN+rVV10": -2.422, "r²SCAN": -2.332, "PBEsol": -2.116, "LDA": -2.452, "one-shot HSE06": -2.101, "HSE06": -2.101}, {"member": "ZrO2", "r²SCAN+rVV10": -2.32, "r²SCAN": -2.222, "PBEsol": -2.04, "LDA": -2.391, "one-shot HSE06": -2.026, "HSE06": -2.032}, {"member": "Hf0.5Zr0.5O2", "r²SCAN+rVV10": -2.366, "r²SCAN": -2.278, "PBEsol": -2.082, "LDA": -2.422, "one-shot HSE06": -2.073, "HSE06": -2.075}], "agreement": {"margin": 0.03, "all methods": {"on_each_member's_sign": {"agree": 3, "disagree": 0}, "on_each_pair's_order": {"agree": 2, "disagree": 0, "too_close_to_tell": 1}}, "r²SCAN against r²SCAN+rVV10": {"on_each_member's_sign": {"agree": 3, "disagree": 0}, "on_each_pair's_order": {"agree": 3, "disagree": 0}, "mean_difference": 0.092, "mean_absolute_difference_as_percent_of_the_mean_size": 3.9, "mean_absolute_difference_in_changes_between_members_as_percent_of_their_mean_size": 9.8}, "PBEsol against r²SCAN+rVV10": {"on_each_member's_sign": {"agree": 3, "disagree": 0}, "on_each_pair's_order": {"agree": 3, "disagree": 0}, "mean_difference": 0.29, "mean_absolute_difference_as_percent_of_the_mean_size": 12.2, "mean_absolute_difference_in_changes_between_members_as_percent_of_their_mean_size": 25.5}, "LDA against r²SCAN+rVV10": {"on_each_member's_sign": {"agree": 3, "disagree": 0}, "on_each_pair's_order": {"agree": 2, "disagree": 0, "too_close_to_tell": 1}, "mean_difference": -0.0523, "mean_absolute_difference_as_percent_of_the_mean_size": 2.2, "mean_absolute_difference_in_changes_between_members_as_percent_of_their_mean_size": 40.2}, "one-shot HSE06 against r²SCAN+rVV10": {"on_each_member's_sign": {"agree": 3, "disagree": 0}, "on_each_pair's_order": {"agree": 2, "disagree": 0, "too_close_to_tell": 1}, "mean_difference": 0.303, "mean_absolute_difference_as_percent_of_the_mean_size": 12.8, "mean_absolute_difference_in_changes_between_members_as_percent_of_their_mean_size": 27.5}, "HSE06 against r²SCAN+rVV10": {"on_each_member's_sign": {"agree": 3, "disagree": 0}, "on_each_pair's_order": {"agree": 2, "disagree": 0, "too_close_to_tell": 1}, "mean_difference": 0.3, "mean_absolute_difference_as_percent_of_the_mean_size": 12.7, "mean_absolute_difference_in_changes_between_members_as_percent_of_their_mean_size": 32.4}}}, {"quantity": "the mean surface stress, in N/m", "methods_and_checks": ["Single points, in VASP unless another code is named, on r²SCAN+rVV10 structures that the learned potential PET-MAD searched, at 0 K with static nuclei. One-shot HSE06 is HSE06's energy and levels on r²SCAN+rVV10's orbitals, without self-consistency. It hasn't been checked against measurements. A search with twice the effort, from another seed, found a lower form, by over 0.02 J/m², in 3 of 34 films with an ending or moved ions that keep their phase. The largest gain was 0.09 J/m², or 8% of their mean surface energy. The records give the forms so found, but a film with no such start may have missed as much."], "members": [{"member": "HfO2", "r²SCAN+rVV10": -0.53}, {"member": "ZrO2", "r²SCAN+rVV10": -0.3}, {"member": "Hf0.5Zr0.5O2", "r²SCAN+rVV10": -0.59}]}]}